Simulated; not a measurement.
{"material": "amorphous Fe₈₃P₁₂Co₅", "nominal_atomic_percent": {"Co": 5.0, "Fe": 83.0, "P": 12.0}, "how_its_cells_were_made": "The learned potential PET-OMat-S 1.0 cooled 4 melts of about 100 atoms (starting temperature 1600 to 1700 K) at 17 to 56 K/ps, with its pressure corrected to DFT's, to 45% of their starting temperature, and then to 300 K in a few ps. VASP, in r²SCAN at one k-point, with collinear spin from a ferromagnetic start, then relaxed each glass's atoms and volume at 0 K. So fast a quench leaves more disorder than a real glass has, and the composition may really crystallise or unmix.", "cell": "Number 2 of 4. One cell's values scatter about the glass's.", "atoms_in_the_cell": {"Co": 5, "Fe": 81, "P": 11}, "structure": {"method": "A learned potential's quench, relaxed in r²SCAN by VASP.", "cubic_cell_side_angstrom": 10.512, "positions_angstrom": {"Co": [[10.25, 9.61, 7.93], [7.2, 0.33, 2.52], [0.97, 8.1, 3.51], [8.21, 0.41, 7.55], [0.36, 5.63, 7.9]], "Fe": [[6.64, 3.62, 7.77], [10.08, 2.2, 4.17], [5.32, 5.8, 3.26], [8.24, 9.04, 5.95], [8.38, 9.46, 1.03], [5.43, 5.42, 6.72], [1.93, 6.21, 9.59], [7.92, 4.35, 0.09], [2.9, 6.08, 7.15], [5.88, 7.77, 1.57], [10.17, 5.35, 0.14], [1.42, 3.78, 9.06], [5.5, 0.55, 0.19], [10.4, 1.81, 8.04], [5.72, 5.65, 0.59], [1.21, 0.27, 3.99], [9.23, 3.99, 8.51], [1.38, 7.88, 7.72], [9.12, 4.64, 4.47], [7.64, 2.02, 0.97], [1.59, 2.1, 2.08], [0.71, 5.95, 5.48], [9.58, 0.28, 9.94], [7.85, 0.57, 4.75], [2.51, 6.21, 3.23], [6.0, 9.9, 7.84], [5.21, 1.74, 8.46], [6.74, 5.85, 8.83], [7.01, 6.79, 4.99], [7.93, 7.06, 0.4], [1.54, 4.52, 1.25], [8.29, 2.63, 6.25], [3.9, 8.55, 7.36], [2.15, 8.71, 9.98], [0.61, 9.73, 1.36], [6.5, 3.94, 2.12], [3.68, 4.21, 2.24], [1.83, 10.36, 7.12], [5.67, 3.28, 10.33], [2.92, 8.68, 2.32], [7.46, 8.57, 3.29], [2.16, 3.96, 6.57], [1.28, 4.05, 3.82], [4.11, 0.44, 6.5], [6.74, 4.26, 5.01], [9.31, 7.26, 4.45], [5.92, 8.33, 9.66], [7.92, 5.86, 2.56], [7.81, 2.6, 3.49], [10.16, 2.7, 10.5], [4.05, 4.07, 8.32], [9.54, 9.75, 3.61], [1.4, 0.84, 9.77], [10.26, 8.06, 9.93], [3.35, 9.44, 4.69], [5.36, 1.1, 4.31], [10.36, 3.66, 6.3], [9.66, 1.11, 2.01], [6.37, 7.63, 7.17], [1.21, 7.18, 1.23], [9.63, 3.67, 2.15], [2.76, 1.95, 7.86], [4.45, 7.11, 5.45], [8.21, 5.36, 6.7], [2.97, 0.26, 1.0], [0.38, 8.87, 5.63], [3.61, 4.84, 4.92], [8.17, 8.54, 8.68], [4.72, 2.94, 6.21], [4.8, 2.01, 1.97], [3.68, 10.41, 9.02], [3.56, 6.68, 0.97], [4.4, 6.46, 9.01], [5.84, 9.41, 5.37], [3.01, 2.43, 4.41], [5.11, 9.94, 2.48], [7.93, 2.14, 9.1], [10.0, 0.55, 5.94], [3.37, 2.31, 10.32], [0.02, 5.83, 2.82], [9.5, 7.34, 6.99]], "P": [[5.08, 3.38, 3.85], [3.53, 4.65, 10.45], [1.36, 1.89, 5.88], [9.56, 7.81, 2.06], [6.37, 1.22, 6.42], [3.3, 0.6, 3.16], [4.24, 8.98, 0.44], [5.17, 8.05, 3.67], [8.93, 6.27, 8.97], [7.35, 10.42, 9.69], [2.28, 7.61, 5.5]]}}, "density": {"method": "The volume that VASP's r²SCAN gave after the learned potential's quench.", "known_error": "Against 31 measured amorphous metals it was 3% high on average, and its root-mean-square error in a change was 9%.", "g_per_cm3": 7.37}}